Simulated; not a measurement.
{"formula": "SrPt2Ge2", "space_group": "P4/nmm", "property": "surface energy and work function", "of": {"face": "(0 0 1)", "terminations": ["Sr, with Pt at 1.25 Å beneath it as cut", "Ge, with 2 Pt at 1.26 Å beneath it as cut"]}, "method": {"name": "r²SCAN on a slab", "program": "dft", "known_error": "In our r²SCAN tests, work functions were 0.2 eV too low on average and up to 0.7 (37 faces of 16 crystals), and five elements' mean surface energies within 21% of measurement; compounds' are untested."}, "notes": ["The surface stress is rough: in our test on one face of a metal, it went from 0.8 to 1.9 N/m with the mesh and the thickness.", "The cut breaks 20.4 Sr–Ge (3.39 Å), 20.4 Sr–Pt (3.37 Å) and 5.1 Pt–Ge (2.54 Å) bonds per nm², for the two new faces together.", "The slab's two sides differ, so its energy and stress are their means, and any pair of numbers is in the order of the terminations.", "The slab is bare and stoichiometric. A learned potential (PET-OMat) chose its cut and starting positions, from which r²SCAN relaxed it, with its middle held. A reconstruction may have been missed, and no other thickness was tried.", "The values leave out spin–orbit coupling."], "values": {"mean_surface_energy_J_per_m2": 1.05, "work_function_eV": [2.09, 4.66], "mean_tensile_surface_stress_averaged_over_directions_N_per_m": 0.2, "outer_atoms_move_out_from_slab_middle_A": [{"Sr": -0.12}, {"Ge": -0.13}]}, "structure": {"origin_choice": 2, "cell": {"a": 4.426, "c": 10.052}, "sites": [["Sr", "2c", 0.25, 0.25, 0.2533], ["Pt", "2a", 0.75, 0.25, 0], ["Pt", "2c", 0.25, 0.25, 0.6226], ["Ge", "2b", 0.75, 0.25, 0.5], ["Ge", "2c", 0.25, 0.25, 0.8751]], "relaxed_in": "r²SCAN", "starting_structure": "a calculated one from the Materials Cloud three-dimensional crystals database, as copied in the data set Massive Atomic Diversity", "slab": {"atoms": 20, "thickness_A": 20.1, "surface_cell": {"a": 4.43, "b": 4.43, "gamma": 90.0}}}, "ground_state": {"method": "r²SCAN", "program": "dft", "energy_above_hull_meV_per_atom": 9, "magnetic_order": "none"}, "notes_on_the_results": {"notes": ["Another cut of this face gives 1.07 J/m², as the mean of its two sides.", "The remaining notes are on the crystal's structure and ground state.", "The crystal lies 9 meV per atom above another structure of this formula, one built by analogy with a form of CaPt₂Ge₂, in space group P2_1/c."]}, "run_times": {"this_property": ["The learned potential PET-OMat, first guess at the structure, which DFT may not use (10 atoms): 8 s on 4 vCPUs (Intel Xeon).", "The learned potential PET-OMat, screening and relaxations of candidate slabs, 3 runs (at most 112 atoms): from 51 s (1 face) to 4.2 min (13 faces) on 16 vCPUs (Intel Xeon), summing to 6.2 min.", "r²SCAN relaxation in a fixed cell, 5 runs (cell with vacuum): from 42 s (20 atoms, 81 k-points, 4 steps) to 1.9 min (30 atoms, 36 k-points, 5 steps) on 16 vCPUs (AMD EPYC), summing to 5.7 min.", "r²SCAN single point, 9 runs: from 15 s (10 atoms, 1,183 k-points) to 93 s (30 atoms, 65 k-points, cell with vacuum) on 16 vCPUs (AMD EPYC), summing to 6.0 min.", "Together these used 4.8 vCPU-hours.", "These runs were for 5 cuts of its faces together."]}}